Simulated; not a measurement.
{"formula": "Al2W3O12", "space_group": "Pbcn", "property": "relaxed structure and ground state", "method": {"name": "PBE", "program": "dft", "in_general": "The crystal is relaxed with density functional theory in a plane-wave PAW code, using PBE, a GGA functional, with spin. DFT starts from a learned potential's guess (PET-MAD or PET-OMat) where that lies near the starting structure, and from the starting structure too where the guess goes far. A few collinear magnetic orders are tried wherever a moment survives, and the relaxation keeps the starting symmetry unless such an order lowers it. All this is at 0 K, for perfectly ordered crystals, without zero-point energy, spin–orbit coupling, a Hubbard U or long-range dispersion forces."}, "structure": {"cell": {"a": 12.839, "b": 9.177, "c": 9.262}, "sites": [["Al", "8d", 0.1183, 0.2502, 0.0327], ["W", "4c", 0, 0.5264, 0.25], ["W", "8d", 0.1443, 0.1071, 0.3847], ["O", "8d", 0.0228, 0.185, 0.435], ["O", "8d", 0.0689, 0.3618, 0.8746], ["O", "8d", 0.0915, 0.4136, 0.1573], ["O", "8d", 0.1396, 0.0852, 0.9123], ["O", "8d", 0.1644, 0.142, 0.1969], ["O", "8d", 0.2452, 0.1855, 0.4923]], "relaxed_in": "PBE", "starting_structure": "a calculated one from the Materials Project", "before_relaxation": {"space_group": "Pbcn", "cell": {"a": 12.608, "b": 9.087, "c": 9.165}, "sites": [["Al", "8d", 0.1197, 0.2502, 0.035], ["W", "4c", 0, 0.524, 0.25], ["W", "8d", 0.1449, 0.1025, 0.3806], ["O", "8d", 0.02, 0.1808, 0.4262], ["O", "8d", 0.0644, 0.365, 0.8827], ["O", "8d", 0.0966, 0.4091, 0.1653], ["O", "8d", 0.14, 0.0914, 0.9075], ["O", "8d", 0.1708, 0.1366, 0.1924], ["O", "8d", 0.2445, 0.1818, 0.4933]]}}, "values": {"volume_Å3_per_atom": 16.05, "density_g_per_cm3": 4.85, "formation_energy_eV_per_atom": -2.431, "band_gap_eV": 4.46, "least_direct_gap_eV": 4.51, "magnetic_order": "none"}, "notes_on_the_results": {"notes": ["Relaxed Al₂W₃O₁₂: space group Pbcn, 68 atoms in the primitive cell, 16.05 Å³ per atom, 4.85 g/cm³", "Neighbours: Al has 6 O at 1.89 to 1.93 Å [AlO₆ octahedron]. W1 and W2 have 4 O at 1.78 to 1.79 Å [WO₄ tetrahedron]. O1, O2, O3, O4, O5 and O6 have 1 W at 1.78 to 1.79 Å and 1 Al at 1.89 to 1.93 Å (W–O–Al 145 to 171°). The shortest Al–W distance is 3.53 Å.", "Formation energy: −2.431 eV per atom, from fcc Al (space group Fm-3m), bcc W (space group Im-3m) and O₂ molecules.", "Magnetism: no moments survive from a start with parallel spins.", "Band gap (PBE): 4.46 eV, indirect, from Γ to a point near k = (0, 0.42, 0). At their nearest, the two edges' k-points lie 0.29 Å⁻¹ apart. The least direct gap is 4.51 eV, at Γ. Here k is in the reciprocal axes of the conventional cell."]}, "run_times": {"this_calculation": ["The learned potential PET-MAD, first guess at the structure, which DFT may not use (68 atoms): 32 s on 4 vCPUs (AMD EPYC).", "PBE single point, 2 runs (68 atoms): 17 s (8 k-points, spin-polarised) and 17 s (36 k-points) on 16 vCPUs (AMD EPYC).", "PBE relaxation (68 atoms, 8 k-points, 6 steps): 18 s on 16 vCPUs (Intel Xeon).", "PBE single point with band energies, 3 runs (68 atoms, 8 k-points): from 11 s (bands at 8 k-points) to 44 s (bands at 48 k-points) on 16 vCPUs (AMD EPYC), summing to 66 s.", "Together these used 34 vCPU-minutes."]}}